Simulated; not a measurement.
{"formula": "Cu2Mn(PO4)2", "space_group": "P1", "property": "magnetic ground state among collinear orders", "method": {"name": "r²SCAN+U (U = 1.7 eV on Mn)", "program": "dft", "known_error": "On oxides and halides with a U in our tests, it told rightly whether a magnet has a net moment or is an antiferromagnet in 158 of 184, missed measured ordered moments by 0.3 μB on average, and gave an order to 10 of 11 that really have none. Its competing phases and elements may have used one too. Put on one zero, their energies agreed within 0.13 meV per atom in nine of ten, but about one magnetic run in fifty ended in another state."}, "notes": ["The moments are spins alone, and a site's is that within a sphere whose radius is about 0.4 of its atom's shortest bond.", "A label such as Cu1 counts that element's sites, in the structure's order.", "r²SCAN binds monovalent Cu in oxides too weakly against divalent Cu and the metal, by about 0.1 eV for each Cu atom in our test against measurement. So it makes Cu₂O unstable against CuO and Cu, though the real one is stable."], "caution": "Some of these results are doubtful; see the notes after them.", "structure": {"cell": {"a": 4.819, "b": 5.415, "c": 6.353, "alpha": 73.41, "beta": 86.9, "gamma": 68.97}, "sites": [["Cu", "1a", 0, 0, 0], ["Cu", "1a", 0.2627, 0.2326, 0.3155], ["Mn", "1a", 0.558, 0.4954, 0.6259], ["P", "1a", 0.6332, 0.5569, 0.0986], ["P", "1a", 0.906, 0.8867, 0.5352], ["O", "1a", 0.0396, 1.0012, 0.314], ["O", "1a", 0.0947, 0.5886, 0.6459], ["O", "1a", 0.4245, 0.8414, 0.9714], ["O", "1a", 0.5009, 0.4475, 0.3187], ["O", "1a", 0.59, 0.8971, 0.4824], ["O", "1a", 0.6617, 0.3508, 0.9629], ["O", "1a", 0.8924, 0.076, 0.6811], ["O", "1a", 0.9383, 0.565, 0.1483]], "relaxed_in": "r²SCAN+U (U = 1.7 eV on Mn)", "starting_structure": "a guess, made by putting other elements into another crystal's structure, and relaxing or resizing it with learned potentials"}, "values": {"magnetic_order": "antiferromagnetic", "kind_of_order_is_decided_in_this_method": true, "net_moment_μB_per_formula_unit": 0.0, "site_moments_μB": {"Cu1": [0.69, -0.69], "Cu2": [0.67, -0.67], "Mn": [4.16, -4.16], "O3": [0.05, -0.05], "O4": [0.04, -0.04], "O5": [0.04, -0.04], "O6": [0.03, -0.03], "O8": [0.06, -0.06]}, "list_of_orders": [{"order": "the ground state's order (spins opposed in all of the Cu1–Cu2 pairs at 3.17 Å, all of the Cu1–Mn pairs at 3.17 Å, all of the Cu2–Mn pairs at 3.36 Å and all at 3.86 Å)", "energy_meV_per_magnetic_atom": -26}, {"order": "Cu opposed to Mn (spins opposed in none of the Cu1–Cu2 pairs at 3.17 Å, all of the Cu1–Mn pairs at 3.17 Å, all of the Cu2–Mn pairs at 3.36 Å and all at 3.86 Å)", "energy_meV_per_magnetic_atom": -23}, {"order": "spins opposed in none of the Cu1–Cu2 pairs at 3.17 Å, all of the Cu1–Mn pairs at 3.17 Å, all of the Cu2–Mn pairs at 3.36 Å and none at 3.86 Å", "energy_meV_per_magnetic_atom": -22}, {"order": "parallel spins", "energy_meV_per_magnetic_atom": 0}]}, "ground_state": {"method": "r²SCAN+U", "program": "dft", "energy_above_hull_meV_per_atom": 6}, "notes_on_the_results": {"notes": ["By their coarse meshes of k-points, the list's energies can be several meV off.", "Spins are opposed in all of the Cu1–Cu2 pairs at 3.17 Å and in all of the Cu1–Mn pairs at 3.19 Å. The spins form alternating (001) layers, 1.9 to 2.3 Å apart.", "This is the lowest state found from 16 collinear starts. The list's distances and energies, per Cu or Mn atom, are from rougher runs with fewer k-points, on the structure relaxed from parallel spins. With the two compared states relaxed and with the full k-points, this state lies 28 meV per Cu or Mn atom below parallel spins. The list leaves out further states, from −19.2 up.", "The crystal has moments on Cu, which has no U, and in our tests on such compounds the gap in r²SCAN+U was typically a third of HSE06's."]}}